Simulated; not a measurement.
{"formula": "KF", "space_group": "Fm-3m", "property": "the optical frequencies, with the atoms that move in each", "method": {"name": "lattice dynamics at Γ, starting from the crystal as relaxed in vdW-DF3-opt2", "program": "VASP 6.6.1", "run_in": "vdW-DF3-opt2", "as_run": ["VASP calculated the vibrations at Γ from displacements in vdW-DF3-opt2, for the relaxed crystal."], "in_general": "The harmonic frequencies at the zone centre of the primitive cell are calculated in the ground state's own method and magnetic order, for a metal or an insulator. They leave out the longitudinal shift, anharmonicity and the rest of the zone, so they can't show that a crystal is stable. Against 15 or more crystals' measurements, r²SCAN's and HSE06's highest frequency was typically 2 or 3% off, more if soft. Our DFT code gives the force constants, or VASP the forces on displaced atoms, from which our own scripts take them. The scripts impose the crystal's symmetry and the acoustic sum rule, and find the modes."}, "notes": ["VASP calculated the vibrations at Γ from displacements in vdW-DF3-opt2, for the relaxed crystal."], "structure": {"cell": {"a": 5.311}, "sites": [["K", "4a", 0, 0, 0], ["F", "4b", 0.5, 0.5, 0.5]], "relaxed_in": "vdW-DF3-opt2", "starting_structure": "a measured one from the Crystallography Open Database"}, "values": {"lowest_optical_vibration_at_Γ_in_cm⁻¹": 194, "highest_vibration_at_Γ_without_the_longitudinal_shift_in_cm⁻¹": 194}, "notes_on_the_results": {"notes": ["Optical vibrations at Γ in cm⁻¹: 194 (×3). Its kinetic energy is 67% F and 33% K. In a polar crystal these are the transverse frequencies.", "Each element's frequency in cm⁻¹, if one of its atoms moved in every primitive cell, all in step, with the other atoms held, as a root mean square over sites and directions: K 111 and F 159. That leaves out the forces between an atom and its own copies, the nearest 3.8 Å away, so an atom that moved alone could be far faster. The root mean square of all the frequencies at Γ, with the three acoustic ones as zero, is 137 cm⁻¹."]}, "run_times": {"this_calculation": ["VASP, vdW-DF3-opt2 forces in one displaced cell for Γ phonons, 2 runs (2 atoms, 6×6×6 k-mesh): 14 to 18 s each on 16 vCPUs (AMD EPYC)."]}}